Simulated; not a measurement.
{"formula": "SrGa2O4", "space_group": "P2_1/c", "property": "the electronic and static permittivities, Born charges and optical vibrations at Γ", "method": {"name": "the dielectric response, starting from the crystal as relaxed in BLYP", "program": "our DFT code", "run_in": "BLYP", "as_run": ["Our DFT code calculated the response to a field and the vibrations at Γ by perturbation theory in BLYP, for the relaxed crystal."], "by_quantity": ["birefringence: BLYP, of the electrons alone, at long wavelengths; in size", "refractive index: BLYP, of the electrons alone, at long wavelengths"], "in_general": "Perturbation theory gives the electronic permittivity and, except in most magnets, the Born charges. Where it can't take the ground state's functional, another stands in. Harmonic vibrations give the ions' part. Against measurements, r²SCAN's electronic permittivity was typically 5% off (HSE06's 2%), at worst 31% high or 66% low, and the top frequency 3%. Across 120 crystals, r²SCAN's static permittivity was typically 4% off below 20, and 21% above. Our DFT code gives the electrons' response and force constants. A repeat uses VASP. Our own scripts take slopes where runs give only forces or Berry phases, impose symmetry and sum rules, find the modes, and apply Gonze and Lee's formulas."}, "notes": ["Our DFT code calculated the response to a field and the vibrations at Γ by perturbation theory in BLYP, for the relaxed crystal."], "values": {"electronic_permittivity": 3.35, "static_permittivity": 11.4, "refractive_index": 1.83, "birefringence": 0.048, "lowest_optical_vibration_at_Γ_in_cm⁻¹": 46, "highest_vibration_at_Γ_without_the_longitudinal_shift_in_cm⁻¹": 709, "highest_vibration_at_Γ_with_the_longitudinal_shift_in_cm⁻¹": 722}, "structure": {"cell": {"a": 8.567, "b": 9.216, "c": 10.951, "beta": 94.21}, "sites": [["Sr", "4e", -0.0006, 0.2151, 0.3704], ["Sr", "4e", 0.4673, 0.7428, 0.1459], ["Ga", "4e", 0.1791, 0.0601, 0.1385], ["Ga", "4e", 0.22, 0.5623, 0.3696], ["Ga", "4e", 0.2953, 0.1057, 0.6185], ["Ga", "4e", 0.3046, 0.5957, 0.8881], ["O", "4e", 0.0188, 0.0101, 0.8246], ["O", "4e", 0.1546, 0.246, 0.0724], ["O", "4e", 0.2195, 0.5669, 0.0403], ["O", "4e", 0.2304, 0.7461, 0.2925], ["O", "4e", 0.2636, 0.5803, 0.5388], ["O", "4e", 0.2832, 0.0773, 0.297], ["O", "4e", 0.3452, 0.0641, 0.7852], ["O", "4e", 0.4902, 0.1593, 0.5662]], "relaxed_in": "BLYP", "starting_structure": "a calculated one from the Materials Project"}, "notes_on_the_results": {"notes": ["Electronic permittivity ε∞, with the ions held: 3.37 along b, and from 3.25 to 3.42 in the plane of a and c, with a mean of 3.35. Well below the gap and above the vibrations, the mean gives a refractive index of 1.830, and the birefringence is 0.048.", "Born charges in e, as means over directions, with their range over an element's sites: Sr +2.49 to +2.50, Ga +2.67 to +2.71, O −1.99 to −1.95.", "Static permittivity, with the ions free and the cell held: 11.4 along b, and from 9.47 to 13.3 in the plane of a and c, with a mean of 11.4. Of the 8.04 that the ions add to the mean, 1.42 comes from the vibration at 71 cm⁻¹ (kinetic energy 46% Sr, 30% O and 24% Ga), 0.83 from that at 125 cm⁻¹ (49% Sr, 27% Ga and 24% O) and 0.66 from that at 145 cm⁻¹ (36% Sr, 35% O and 28% Ga). The polar vibrations' mean frequency, weighted by what each adds and taken over inverse squares, is 119 cm⁻¹.", "Optical vibrations at Γ, without the longitudinal shift, run from 46 to 709 cm⁻¹, and number 165. The lowest one's kinetic energy is 46% Sr, 27% Ga and 26% O, and the highest one's 94% O. With the field that a long polar wave brings, the highest frequency in any direction is 722 cm⁻¹."]}, "run_times": {"this_calculation": ["Our DFT code, BLYP DFPT Γ-point phonons, permittivity and Born charges with their ground state (56 atoms, 24 k-points, further k-points of its own for the field's response): 4.9 min on 16 vCPUs (AMD EPYC)."]}}